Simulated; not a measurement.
{"formula": "InSbSe4", "space_group": "P2/m", "property": "dielectric response", "method": {"name": "r²SCAN perturbation theory for the field, and r²SCAN+rVV10 finite displacements for the vibrations, at 0 K", "program": "dft", "known_error": "In our tests against measurements, in r²SCAN, electronic permittivities were typically 5% off (81 crystals)."}, "notes": ["HSE06, or a U, can also open a gap in a crystal that is really a metal, and an insulator's response then doesn't apply to it.", "The remaining notes are on the crystal's structure and ground state.", "The ground state's two gaps alone don't show whether spin–orbit coupling has inverted the bands."], "values": {"static_permittivity": null, "electronic_permittivity": null, "ionic_permittivity": null, "refractive_index": null, "principal_refractive_indices": null, "birefringence": null, "reflectance_below_the_gap": null, "electronic_polarisability_Å3_per_formula_unit": null, "static_permittivity_tensor": null, "electronic_permittivity_tensor": null, "born_charges_e": null, "infrared_active_frequencies_cm-1": null, "permittivity_that_each_adds": null, "other_optical_frequencies_cm-1": null, "highest_polar_longitudinal_frequency_cm-1": null}, "structure": {"cell": {"a": 6.118, "b": 3.83, "c": 6.658, "beta": 90.67}, "sites": [["In", "1a", 0, 0, 0], ["Sb", "1f", 0, 0.5, 0.5], ["Se", "2m", 0.2609, 0, 0.6635], ["Se", "2n", 0.2572, 0.5, 0.1775]], "relaxed_in": "r²SCAN+rVV10", "starting_structure": "a calculated one from the Alexandria database"}, "ground_state": {"method": "r²SCAN+rVV10", "program": "dft", "energy_above_hull_meV_per_atom": 67, "magnetic_order": "none"}, "notes_on_the_results": {"notes": ["No permittivity is given. In r²SCAN+rVV10 the crystal has no gap, so it screens a steady field completely.", "The crystal has no gap in r²SCAN+rVV10, and a separate run found one of 0.10 eV in HSE06. Band gap in HSE06, with spin–orbit coupling: 0.11 eV, against 0.10 eV without it. With it the least direct gap is 0.72 eV."]}}